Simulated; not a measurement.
{"fragment": "CH3O", "formula": "CH3O", "covered_by": "O*, 7 in the cell, or 6.2 a nm²", "face": "Mo(110)", "about": "Part of a network of reactions for the thermal atomic layer deposition of Mo on itself. The slab was cut from the crystal at rev-vdW-DF2's lattice (a = 3.149 Å), and is 6.7 Å thick, with its lowest 50% of atoms held. In rev-vdW-DF2's tests of this slab with Cl, CO and an adatom, a finer k-mesh than the energies' moved an energy of adsorption by up to 0.03 eV (1.5%), a wider cell (where the site was the same) by 0.02 eV (0.8%), and more held layers by 0.02 eV (0.9%), where the percentages are of those energies' mean size. ", "method": "Plane-wave PAW DFT in our DFT code. rev-vdW-DF2 made the structures and vibrations, from starts that learned potentials proposed, and r²SCAN+rVV10, optB88-vdW and RPBE are single points on those structures. optB88-vdW is close kin to rev-vdW-DF2, so their agreement shows little. RPBE has no dispersion, so it binds large fragments too weakly, to the slab and to each other. A star marks what is adsorbed. Energies are electronic, with no zero-point energy unless they say so. PET-MAD ran with D3 dispersion. The slab is Mo64, with its lowest 32 atoms held, in a cell of 1.12 nm² by 22.5 Å, with a dipole correction. Its k-mesh is 2×2 shifted for structures and 3×3 for energies, which are extrapolated from a Gaussian smearing of 0.2 eV. Each energy had a search for lower electronic states. rev-vdW-DF2's also tested for a magnet, and the other methods have spin only where it found one. In a bond or a structure the slab's atoms are marked (s) and the layer's (l), and z is from the slab's highest atom under the layer alone. Atoms count as bonded within 1.22 times the sum of their covalent radii plus 0.1 Å, and hollows of different stacking aren't told apart. Wavenumbers are with the slab held still, so by the reduced mass the stretch of a bond to one of its atoms is too low, by up to about half where that atom is much the lighter. The layer is held still too, so the stretch of a heavy atom's bond to one of its light atoms can be several times too low. The layer's copies are spectators, and whatever the equation names is added to them. Every structure has that same count, which stay whole on the slab but are arranged anew, and its energy is taken against the layer alone, as its own search arranged it, which needn't be the lowest way. What is added can squeeze the spectators into the rest of a small cell, which can cost more than on a wide face at this coverage. Only a metal atom that is added, bare or in a complex, may bond to spectators, and not if one of its ligands is their like. Any other bond to one counts as another species, and so as another step. Whether such a layer would form, or last at a process's temperature, isn't tested here.", "the_layer_alone_in_rev-vdW-DF2": {"copies_by_their_bonds": {"O to 3 Mo": 7}}, "known_errors": ["Against 9 binding energies of H, O and small molecules on Ru, Rh and Ir, derived from measurements, the mean absolute error was 0.33 eV (29% of the mean size) in rev-vdW-DF2, 0.49 (43%) in r²SCAN+rVV10, 0.33 (29%) in optB88-vdW and 0.29 (25%) in RPBE. In rev-vdW-DF2, all of them were too strong. RPBE's error is mostly that of NH₃ and two alkanes, which it binds too weakly or not at all. In rev-vdW-DF2, 7 differences between them of over 0.2 eV (0.61 on average) were 25% off, and 100% had the right sign. So rev-vdW-DF2 missed our pass mark (0.2 eV and 25%, with differences under 50% off and 85% right in sign). Trends between faces are barely tested. No measured case had a halogen, a precursor or a large ligand, or was on Mo or a compound.", "That check is of clean faces. Among spectators only two values were checked, water's binding among O on Ru and CO's barrier to burning among O on Rh (with 0.44 of a layer, against the measured 0.5), and the mean absolute error was 0.18 eV (20% of the mean size) in rev-vdW-DF2, 0.33 (37%) in r²SCAN+rVV10, 0.18 (21%) in optB88-vdW and 0.27 (30%) in RPBE. These are too few for a pass.", "A lower arrangement may exist. A fragment that is no step's reactant has seldom had such a start.", "Of 161 random states and tops on covered faces, a search twice as long from another seed found one lower by over 0.1 eV for 29 (18%), by 1.12 eV at most, and only a higher one for 25. It found one for 1 of the 2 that had none.", "In 14 random cases with no spin in the narrower cells, VASP's r²SCAN+rVV10 gave the saddles' heights over their two ends within 0.008 eV of this program's on average (1.0% of their mean size), and 0.04 eV at worst."], "search": "The learned potential PET-MAD relaxed 72 starts, and then 32 changes to the lowest. Some were set aside, as it broke up (1 start). Another learned potential relaxed the lowest again. DFT relaxed 5 of the proposed structures.", "reaction": "CH4(g) + H2O(g) → CH3O* + 1.5 H2(g)", "its_energy_eV": {"covered": {"rev-vdW-DF2": -0.46, "r²SCAN+rVV10": -0.52, "optB88-vdW": -0.55, "RPBE": 0.49, "range": "1.04 eV, 206% of their mean size (0.09 eV without RPBE)", "signs": "differ, but only by RPBE's"}, "clean": {"rev-vdW-DF2": -0.54, "r²SCAN+rVV10": -0.57, "optB88-vdW": -0.63, "RPBE": 0.31}}, "rise_from_the_clean_face_eV": {"rev-vdW-DF2": 0.08, "r²SCAN+rVV10": 0.05, "optB88-vdW": 0.09, "RPBE": 0.18, "range": "0.13 eV, of values near zero (0.04 eV without RPBE)", "signs": "agree"}, "in_rev-vdW-DF2": {"bonded": "O to 3 Mo", "bonded_on_the_clean_face": "O to 3 Mo", "bonds_to_the_slab_Å": {"O5–Mo(s)": [2.1, 2.18, 2.23]}, "own_bonds_Å": {"C1–H2": 1.1, "C1–H3": 1.1, "C1–H4": 1.1, "C1–O5": 1.45}, "bader_charge_e": -0.53, "bader_charges_e": {"C1": 0.44, "H2": 0.07, "H3": 0.03, "H4": 0.05, "O5": -1.11}, "work_function_eV": {"the_layer_alone": 5.21, "with_it": 4.7}, "wavenumbers_cm-1": "116 125 128 293 349 410 954 1130 1134 1402 1429 1431 2943 3028 3045", "to_the_nearest_spectators_Å": ["O5–O(l) 2.71", "O5–O(l) 2.81", "O5–O(l) 3.03"], "structure_Å": "C1 0.00 0.00 2.79; H2 -0.30 -1.01 3.10; H3 1.02 0.21 3.13; H4 -0.70 0.76 3.18; O5 -0.04 0.07 1.35; Mo(s) 1.30 -0.80 -0.02; Mo(s) 0.38 1.69 -0.05; Mo(s) -1.63 -0.71 -0.02; O(l) 0.97 -2.44 1.16; O(l) -0.99 2.70 1.13; O(l) -1.79 -2.40 1.17"}, "run_times": ["a search for a fragment's layers with the learned potential PET-MAD (89 atoms): 1,288 s on 16 vCPUs (AMD EPYC).", "anneals by molecular dynamics, and relaxations with a learned potential, and not DFT (71 atoms): 128 s on one shared H100.", "relaxations with a learned potential, and not DFT, 2 runs (71 to 76 atoms): 1 to 2 s each on one shared H100.", "rev-vdW-DF2 relaxation of a slab in our DFT code, 9 runs (71 to 76 atoms): 40 to 346 s each on 16 vCPUs (AMD EPYC, Intel Xeon).", "rev-vdW-DF2 single point on a slab in our DFT code, with a search for lower electronic states, 3 runs (71 to 76 atoms): 17 to 304 s each on 16 vCPUs (AMD EPYC).", "a search for a fragment's poses with the learned potential PET-MAD (69 atoms): 102 s on 16 vCPUs (AMD EPYC).", "a search for a fragment's poses among spectators with the learned potential PET-MAD (76 atoms): 174 s on 16 vCPUs (Intel Xeon).", "r²SCAN+rVV10 single point on a slab in our DFT code, with a search for lower electronic states, 2 runs (71 to 76 atoms): 104 to 258 s each on 16 vCPUs (AMD EPYC).", "optB88-vdW single point on a slab in our DFT code, with a search for lower electronic states, 2 runs (71 to 76 atoms): 49 to 69 s each on 16 vCPUs (AMD EPYC).", "RPBE single point on a slab in our DFT code, with a search for lower electronic states, 2 runs (71 to 76 atoms): 34 to 44 s each on 16 vCPUs (AMD EPYC).", "rev-vdW-DF2 force constants of an adsorbate by finite differences in our DFT code (76 atoms): 933 s on 16 vCPUs (Intel Xeon)."]}